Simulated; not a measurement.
{"formula": "Sc3AgAu2", "space_group": "P4/mmm", "property": "orbital make-up of the electronic states", "method": {"name": "r²SCAN, with Löwdin's projections of the states", "program": "our DFT code", "known_error": "In our tests on 61 crystals, our DFT code and VASP agreed within 0.05 eV on a centre and 1 point on a share nine times in ten, but another choice of orbitals often changes a share by 10 to 60% of itself, and typically moves a centre by 0.1 eV, or by 0.3 for an early metal's d and 0.7 for a metal's p."}, "notes": ["Our DFT code projects the states on free atoms' orbitals, made orthogonal by Löwdin's method, and our own script averages over energy, so counts and shares are approximate.", "A shell's centre is the mean energy of the middle 80% of its filled states, over all its element's atoms, and its marks are the means around their 10% and 90% points. Its count includes its share of the bonds, so a formally empty shell has one too.", "Energies are from the Fermi level, and states are counted down to −12 eV, or −17 for Sc 3d. A shell may have gaps between its marks, so its centre is a mean and needn't be a level. Weight in a distant band can pull a mark far out, and the centre too.", "Densities of states are of both spins, and are converged to about 5%, except beside narrow peaks and in dips. Those at the Fermi level are averaged over about 0.1 eV, so beside a steep edge they take in its tail.", "The rest of the states lies in shells that aren't named, such as most elements' outer s, or in no orbital, as between the atoms. Most metals' empty p shells aren't projected on, so their neighbours' counts and shares take in part of that weight.", "The d shell of Sc is wide enough to take in part of the neighbours' states, so its weight in the filled states and at the Fermi level can be too high.", "These states are calculated without spin–orbit coupling, which would split Au 5d."], "values": {"filled_shells": {"Sc 3d": {"electrons_per_atom": 1.9, "centre_eV": -2.24, "lower_mark_eV": -5.7, "upper_mark_eV": -0.2}, "Ag 4d": {"electrons_per_atom": 9.7, "centre_eV": -5.33, "lower_mark_eV": -5.9, "upper_mark_eV": -4.6}, "Au 5d": {"electrons_per_atom": 9.6, "centre_eV": -5.24, "lower_mark_eV": -6.0, "upper_mark_eV": -4.2}}, "states_at_the_fermi_level_per_eV_per_atom": 0.62, "mean_states_per_eV_per_atom_in_ranges_from_the_fermi_level": {"−1.5 to 0 eV": 0.57, "−0.3 to 0 eV": 0.6, "0 to 0.3 eV": 0.75, "0 to 1.5 eV": 1.16}, "shares_at_the_fermi_level_percent": {"Sc 3d": 64, "Au 5d": 5, "Ag 4d": 2, "the rest": 29}, "states_at_the_fermi_level_per_eV_per_atom_of_its_element": {"Sc 3d": 0.8, "Ag 4d": 0.06, "Au 5d": 0.091}}, "structure": {"cell": {"a": 3.401, "c": 10.134}, "sites": [["Sc", "1a", 0, 0, 0], ["Sc", "2g", 0, 0, 0.3295], ["Ag", "1d", 0.5, 0.5, 0.5], ["Au", "2h", 0.5, 0.5, 0.1668]], "relaxed_in": "r²SCAN", "starting_structure": "a calculated one from the Alexandria database"}, "ground_state": {"method": "r²SCAN", "program": "our DFT code", "energy_above_hull_meV_per_atom": 16, "magnetic_order": "none"}, "notes_on_the_results": {"notes": ["Within 1.5 eV of the Fermi level the density of states, per eV and atom and averaged over about 0.1 eV, is highest (1.91) at +0.60 eV. It stays above half of that from +0.28 to +0.78 eV. Within 1.5 eV of the Fermi level it is lowest (0.31) at the lower end of that range."]}, "run_times": {"this_property": ["Our DFT code, r²SCAN single point with density of states (6 atoms, 400 k-points, 2,527-point k-mesh for the density of states): 33 s on 4 vCPUs (AMD EPYC)."]}}